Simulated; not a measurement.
{"formula": "Sr2Cr2OSe2F2", "space_group": "I4/mmm", "property": "lattice thermal conductivity", "of": {"temperature_K": 300}, "method": {"name": "harmonic phonons by finite displacements in r²SCAN", "program": "Our DFT code for the forces and phonopy 4.13 for the interpolation, with our own scripts for the force constants and sums", "known_error": "In our tests of r²SCAN, 11 of 136 crystals with a measured structure had an imaginary mode, and in 7 crystals whose lowest mode was at 20i to 73i cm⁻¹, VASP's lay within 9 cm⁻¹ of it."}, "notes": ["Wavevectors q are in the reciprocal axes of the conventional cell.", "The remaining notes are on the crystal's structure and ground state.", "r²SCAN can choose the wrong magnetic order, or give one to a crystal that really has none.", "r²SCAN puts the magnetic metals Cr, Fe and Co too low in energy beside many of their compounds, so this crystal's energy above the hull may be too high."], "caution": "Some of these results are doubtful; see the notes after them.", "values": {"conductivity_W_per_m_K": null}, "structure": {"cell": {"a": 4.075, "c": 18.973}, "sites": [["Sr", "4e", 0, 0, 0.1755], ["Cr", "4c", 0, 0.5, 0], ["O", "2a", 0, 0, 0], ["Se", "4e", 0, 0, 0.4026], ["F", "4d", 0, 0.5, 0.25]], "relaxed_in": "r²SCAN", "starting_structure": "a guess, made by putting other elements into a known structure and scaling its cell"}, "ground_state": {"method": "r²SCAN", "program": "our DFT code", "energy_above_hull_meV_per_atom": 56, "magnetic_order": "antiferromagnetic"}, "notes_on_the_results": {"notes": ["No conductivity was calculated, since the Boltzmann equation needs every phonon to be real.", "With so small a gap the electrons are smeared by 0.15 eV, as a metal's are, which can put some of them across it.", "There are imaginary modes at 2 of the 4 wavevectors that were calculated. The lowest calculated mode is 43i cm⁻¹ at the zone-boundary point q = (0, 0, 1). It has 61% of its kinetic energy on Se and 32% on Sr, and moves the atoms mostly perpendicular to c. Se moves furthest. So the crystal would distort at 0 K, unless zero-point motion prevents it. Heat can make such a structure stable, which harmonic phonons can't show.", "The remaining notes are on the crystal's structure and ground state.", "Without a U, the gap in r²SCAN of a compound with moments on an open d shell can be several times too narrow."]}, "run_times": {"this_property": ["Our DFT code, r²SCAN single point, 30 runs (spin-polarised): from 18 s (9 atoms, 512 k-points) to 2.0 min (18 atoms, 256 k-points) on 16 vCPUs, summing to 32 min.", "phonopy, phonon spectrum and thermal properties from given force constants (9 atoms): 2 s on 4 vCPUs (AMD EPYC).", "phonopy, phonon density of states from given force constants (9 atoms): 2 s on 4 vCPUs (AMD EPYC).", "Together these used 8.5 vCPU-hours."]}}